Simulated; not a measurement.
{"formula": "Pd3Si", "space_group": "Pnma", "property": "relaxed structure and ground state", "method": {"name": "revPBE", "program": "dft", "in_general": "The crystal is relaxed with density functional theory in a plane-wave PAW code, using revPBE, a GGA functional, with spin. DFT starts from a learned potential's guess (PET-MAD or PET-OMat) where that lies near the starting structure, and from the starting structure too where the guess goes far. A few collinear magnetic orders are tried wherever a moment survives, and the relaxation keeps the starting symmetry unless such an order lowers it. All this is at 0 K, for perfectly ordered crystals, without zero-point energy, spin–orbit coupling, a Hubbard U or long-range dispersion forces."}, "values": {"volume_Å3_per_atom": 15.12, "density_g_per_cm3": 9.54, "formation_energy_eV_per_atom": -0.595, "band_gap_eV": 0.0, "magnetic_order": "none"}, "structure": {"cell": {"a": 5.931, "b": 7.656, "c": 5.328}, "sites": [["Pd", "4c", 0.0076, 0.25, 0.1012], ["Pd", "8d", 0.1776, 0.0534, 0.6744], ["Si", "4c", 0.3912, 0.25, 0.9656]], "relaxed_in": "revPBE", "starting_structure": "a calculated one from the Materials Project", "before_relaxation": {"space_group": "Pnma", "cell": {"a": 5.823, "b": 7.556, "c": 5.292}, "sites": [["Pd", "4c", 0.0054, 0.25, 0.0965], ["Pd", "8d", 0.1783, 0.0521, 0.6769], ["Si", "4c", 0.394, 0.25, 0.9701]]}}, "notes_on_the_results": {"notes": ["Relaxed Pd₃Si: space group Pnma, 16 atoms in the primitive cell, 15.12 Å³ per atom, 9.54 g/cm³", "Neighbours: Pd1 has 2 Si at 2.39 and 2.41 Å (124° apart) and 8 Pd at 2.83 to 3.01 Å. Pd2 has 3 Si (1 at 2.39, 1 at 2.51 and 1 at 2.61 Å) and 10 Pd at 2.83 to 3.07 Å. Si has 8 Pd at 2.39 to 2.61 Å. The shortest Si–Si distance is 3.75 Å.", "DFT ends in this structure both from the starting structure and from a learned potential's guess.", "Formation energy: −0.595 eV per atom, from fcc Pd (space group Fm-3m, ferromagnetic in revPBE, unlike the real metal) and Si (space group Fd-3m).", "Magnetism: no moments. No lower state came from starting with parallel spins.", "Band gap (revPBE): none, so it is a metal. Its electrons could fill whole bands, but these overlap the next by at least 0.70 eV. The density of states at the Fermi level, averaged over about 0.1 eV, is 0.23 per eV per atom."]}, "run_times": {"this_calculation": ["revPBE single point, 6 runs (16 atoms): from 16 s (144 k-points, light settings) to 34 s (392 k-points) on 4 vCPUs (AMD EPYC), summing to 2.3 min.", "revPBE relaxation, 2 runs (16 atoms): 9 s (160 k-points, 4 steps) and 15 s (180 k-points, 8 steps) on 16 vCPUs (AMD EPYC).", "revPBE relaxation (16 atoms, 72 k-points, 5 steps): 25 s on 4 vCPUs (AMD EPYC).", "revPBE single point with band energies, 2 runs (16 atoms, 200 k-points): 21 s (bands at 176 k-points) and 64 s (bands at 558 k-points) on 16 vCPUs (Intel Xeon).", "revPBE single point with band energies, 2 runs (16 atoms, 200 k-points): 13 s (bands at 10 k-points) and 14 s (bands at 17 k-points) on 4 vCPUs (AMD EPYC).", "Together these used 42 vCPU-minutes."]}}